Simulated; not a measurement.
{"material": "amorphous Sn₅₆Zn₃₈Zr₆ oxide", "nominal_atomic_percent": {"O": 61.83, "Sn": 21.37, "Zn": 14.5, "Zr": 2.29}, "how_its_cells_were_made": "The learned potential PET-MAD-S 1.6 cooled 6 melts of about 101 atoms (starting temperature 3200 to 3500 K) at 70 to 78 K/ps, with its pressure corrected to DFT's, to 45% of their starting temperature, and then to 300 K in a few ps. VASP, in r²SCAN+rVV10 without spin, then relaxed each glass's atoms and volume at 0 K. Springs kept the hot anions from pairing. So fast a quench leaves more disorder than a real glass has, and the composition may really crystallise or unmix.", "cell": "Number 4 of 6. One cell's values scatter about the glass's.", "atoms_in_the_cell": {"O": 63, "Sn": 22, "Zn": 15, "Zr": 2}, "structure": {"method": "A learned potential's quench, last relaxed in r²SCAN+rVV10 by our DFT code.", "cubic_cell_side_angstrom": 10.889, "positions_angstrom": {"O": [[10.22, 0.34, 6.14], [0.76, 7.68, 2.11], [7.56, 0.6, 1.23], [10.52, 7.89, 10.08], [2.01, 0.19, 7.61], [2.92, 6.03, 5.06], [0.6, 8.58, 7.1], [3.89, 5.41, 2.63], [4.74, 3.63, 5.35], [9.39, 3.21, 8.65], [2.79, 10.53, 2.5], [9.89, 3.26, 6.15], [4.15, 3.96, 0.03], [3.32, 9.21, 6.06], [1.35, 2.67, 9.19], [5.45, 9.53, 9.29], [4.57, 0.99, 7.16], [2.13, 2.07, 0.98], [0.42, 0.82, 2.8], [4.05, 8.37, 3.63], [0.91, 9.21, 4.26], [4.59, 6.23, 9.66], [5.38, 0.32, 4.3], [9.76, 9.96, 1.79], [7.69, 0.92, 6.67], [2.38, 0.73, 4.89], [7.45, 8.95, 0.03], [10.53, 1.78, 0.32], [5.05, 10.84, 1.05], [1.83, 3.24, 6.66], [7.37, 3.15, 5.42], [4.18, 3.55, 7.99], [3.24, 1.0, 9.79], [9.1, 6.47, 1.33], [1.77, 3.45, 3.83], [7.4, 5.77, 6.39], [6.84, 3.31, 8.06], [9.65, 2.67, 3.55], [1.91, 5.48, 7.85], [6.16, 6.37, 1.04], [7.21, 6.95, 9.07], [6.98, 8.85, 2.83], [6.8, 4.29, 2.89], [9.14, 7.76, 5.0], [1.53, 5.11, 1.44], [4.29, 7.95, 0.77], [0.24, 5.69, 4.13], [4.2, 2.24, 2.52], [2.82, 8.84, 8.93], [8.2, 0.55, 3.71], [8.65, 8.9, 7.77], [5.92, 6.63, 4.27], [9.98, 5.64, 7.54], [10.82, 4.83, 10.28], [5.94, 1.88, 10.3], [8.08, 0.73, 9.41], [2.1, 6.63, 10.46], [10.69, 10.72, 9.08], [4.29, 6.42, 7.13], [7.1, 4.52, 10.27], [6.02, 8.59, 6.09], [1.53, 10.0, 0.29], [8.55, 3.12, 0.97]], "Sn": [[1.14, 10.19, 6.03], [9.1, 10.82, 7.82], [2.22, 1.69, 3.03], [8.44, 4.31, 7.15], [0.21, 6.52, 0.48], [0.8, 9.75, 2.26], [6.54, 10.78, 10.46], [7.66, 4.99, 1.25], [7.91, 2.71, 9.95], [6.54, 10.8, 2.78], [0.34, 4.24, 8.35], [2.02, 5.39, 3.38], [2.96, 6.95, 8.64], [3.69, 10.2, 4.31], [4.45, 7.48, 5.41], [1.12, 0.86, 10.24], [5.89, 7.71, 10.34], [4.18, 1.99, 0.48], [8.89, 1.71, 5.19], [3.3, 4.62, 6.47], [5.93, 2.28, 6.55], [2.87, 1.96, 7.9]], "Zn": [[10.81, 3.86, 4.58], [9.94, 7.49, 6.74], [5.41, 4.38, 9.29], [7.35, 8.14, 4.68], [3.44, 9.66, 0.65], [4.96, 3.82, 3.33], [6.91, 5.03, 4.68], [8.76, 8.0, 9.54], [0.82, 9.02, 9.04], [5.45, 7.47, 2.53], [4.01, 10.03, 7.87], [10.66, 7.55, 3.94], [8.57, 8.48, 1.61], [6.99, 7.53, 7.3], [0.74, 3.46, 0.49]], "Zr": [[3.62, 5.79, 0.66], [9.42, 1.34, 2.0]]}}, "density": {"method": "The volume that VASP's r²SCAN+rVV10 gave after the learned potential's quench.", "known_error": "It was 4% from the measured density (root mean square) in 45 oxide glasses and dense films.", "g_per_cm3": 6.15}, "thermal_conductivity": {"method": "Calculated by the harmonic theory of Allen and Feldman, in r²SCAN+rVV10 without spin, by our plane-wave PAW DFT code. That relaxed the cell's atoms again at its volume, to 0.003 eV/Å, and found its force constants by perturbation theory, at 500 eV and Γ. They were interpolated to 4×4×4 wavevectors, with the long-ranged forces of the Born charges. A mode's diffusivity sums its couplings to the others by the heat flux, and we gave that sum's delta function a Gaussian's standard deviation of 1 meV, which is four spacings of the lower half of the modes. The modes have Bose–Einstein statistics, and the structure is frozen at every temperature. Anharmonicity, the long free paths of sound waves, any electrons' heat and a film's interfaces are left out.", "known_error": "It usually reads low, and it failed its check on films. For about 55 bulk oxide glasses at room temperature, it gave a median 0.8 of the measured value, and 0.65 to 1.1 for eight in ten. About a quarter of those were measured as diffusivities, which we multiplied by our own heat capacities. For 19 oxide and nitride films the median was 0.8 too, but that range was 0.5 to 1.6, and it predicted the changes between one laboratory's films no better than assuming none. In–Zn and In–Ga–Zn oxides read 0.45 to 0.75, and no oxide of Hf or Zr could be checked. Other temperatures are nearly unchecked, and the cold values can be much lower still, as Si₃N₄'s was at 100 K.", "at_300_k_w_per_m_k": 0.815, "along_x_y_and_z_at_300_k_w_per_m_k": [0.836, 0.788, 0.822], "by_temperature_w_per_m_k": {"100 K": 0.446, "150 K": 0.591, "200 K": 0.693, "250 K": 0.765, "300 K": 0.815, "400 K": 0.878, "500 K": 0.912, "600 K": 0.932}}, "dielectric_response": {"method": "Perturbation theory in r²SCAN+rVV10 by our DFT code, on a shifted 2×2×2 mesh, with the ions' part from the harmonic modes at Γ. One soft mode can dominate that part in a cell.", "known_error": "These weren't themselves checked against measurements. In 356 oxide cells both constants were a median 2% above those of a method in VASP, whose static constant erred by about 25% against measured oxides. That one was 1.6 to 1.8 times too high for five of nine films with much La or Zr, and only 0.4 to 0.6 of the four highest measured constants, those of Nb₂O₅, SrTa₂O₆, LaLuO₃ and a bismuth borate.", "electronic_dielectric_constant": 4.25, "static_dielectric_constant": 15.2, "mean_born_charges_e": {"O": -2.08, "Sn": 4.01, "Zn": 2.21, "Zr": 4.84}}, "run_times": ["r²SCAN+rVV10 relaxation, perturbation theory with a field and Allen–Feldman sums in our DFT code (102 atoms): 663 s on 16 vCPUs (AMD EPYC)."]}